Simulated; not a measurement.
{"formula": "CaAcAgTe3", "space_group": "P2_1/m", "property": "point defect", "of": {"defect": "Sr on Ag's site"}, "method": {"name": "HSE06 supercell at one k-point, with the atoms held where r²SCAN+rVV10 left them after a search in PBEsol, and corrected for its size", "program": "VASP 6.6.1, with our DFT code for the band gap and the permittivities, and pydefect 0.10.1 for the correction", "known_error": "Twenty donors' levels were 0.13 eV from measured ones on average, but the eight deeper than 0.1 eV were 0.3 off and the worst 1.2."}, "notes": ["Charges from +1 to −1 were calculated, in a supercell of 48 atoms whose images lie 11.8 Å apart. There, at one mean-value k-point, away from Γ, VASP relaxed eleven defect structures with PBEsol, and then, with r²SCAN+rVV10, the best at each charge that the defect held. A relaxation stops, often at its first step in the second functional, once it is predicted to gain under 4 meV more in the first or 8 meV in the second, and that gain is counted. One that runs out of steps may have up to 50 meV left. The size correction (after Kumagai and Oba) uses a static permittivity of 12.0 to 15.8 by axis.", "Only the nearest neighbours are listed, so longer bonds may be left out.", "A shallow level's depth isn't the hybrid's own, since the model takes its mass and permittivity from the study in r²SCAN.", "The remaining notes are on the crystal's structure and ground state.", "r²SCAN+rVV10 puts Cu's and Ag's filled d levels too high, so such a compound's gap is typically 0.6 to 1.1 eV too narrow, and can close.", "With spin–orbit coupling a gap in r²SCAN+rVV10 is usually too narrow, so it needn't be nearer the real one than the gap without."], "caution": "Some of these results are doubtful; see the notes after them.", "values": {"host_band_gap_eV": 1.48, "stable_charges": [1, 0], "transition_levels": [{"charges": "+1/0", "above_valence_band_eV": 1.45, "below_conduction_band_eV": 0.03, "kind": "shallow donor"}]}, "structure": {"cell": {"a": 9.079, "b": 4.47, "c": 9.881, "beta": 103.24}, "sites": [["Ag", "2e", 0.0786, 0.25, 0.0779], ["Ca", "2e", 0.6677, 0.25, 0.6609], ["Ac", "2e", 0.1873, 0.25, 0.7414], ["Te", "2e", 0.093, 0.25, 0.3696], ["Te", "2e", 0.5739, 0.25, 0.3353], ["Te", "2e", 0.7505, 0.25, 0.9899]], "relaxed_in": "r²SCAN+rVV10", "starting_structure": "a calculated one from the Alexandria database"}, "ground_state": {"method": "r²SCAN+rVV10", "program": "our DFT code", "energy_above_hull_meV_per_atom": 21, "magnetic_order": "none"}, "notes_on_the_results": {"notes": ["VASP then ran HSE06 on four of the defect's structures and on the perfect cell, with the atoms held. Those are the states that were stable in r²SCAN or might become so, and the hybrid hasn't tested any other charge. The valence-band top is the perfect cell's highest level, moved by r²SCAN's step from its k-point to the true top, and the gap of 1.5 eV is HSE06's by our DFT code. These values leave out spin–orbit coupling, which narrows the ground state's gap by 0.21 eV.", "As the Fermi level rises through the gap, the defect's charge goes from +1 to 0. (+1/0) is shallow: no deeper state of its electron was found, and a hydrogen-like model with a calculated band mass of 0.4 free-electron masses binds it by roughly 0.028 eV. No negative state was found to be stable in the gap (though the crossing (+1/−1) lies only 0.13 eV inside the conduction band).", "Counting from the valence-band top, the study from r²SCAN+rVV10's energies, in the same gap, has (+1/0) shallow, about 0.028 eV from the conduction-band bottom by a hydrogen-like model.", "At a charge of +1, it has 4 Te at 3.00 to 3.23 Å, 2 Ag at 3.34 Å and 2 Ca at 3.62 Å, where Ag had 4 Te at 2.86 to 2.91 Å, 2 Ag at 2.90 Å and 2 Ca at 3.77 Å, and lies 0.7 Å off the site.", "At a charge of −1 the extra electrons spread widely from each of the search's usual starting structures that settled in PBEsol, whose conduction band lies too low. So four distorted starting structures were relaxed again at a k-point where that band lies 0.47 eV higher. The lowest structure that kept those electrons localised was relaxed in r²SCAN+rVV10 at the usual k-point, and kept them there too.", "These further numbers aren't settled. Another state at a charge of 0 isn't counted, since some of the charge is in a band. If it is counted, then by HSE06's own states, at +1, 0 and −1, (+1/0) lies 0.17 eV inside the conduction band. The energy of so spread an electron depends on the cell. At its one k-point, the perfect crystal's lowest empty level lies 0.44 eV above the conduction-band bottom, and the electron gains up to 0.08 eV by exchange with itself."]}, "run_times": {"this_property": ["Our DFT code, r²SCAN single point, 2 runs (12 atoms): 26 s (30 k-points) and 66 s (100 k-points) on 4 vCPUs (Intel Xeon).", "Our DFT code, r²SCAN single point with band energies (12 atoms, 30 k-points, bands at 68 k-points): 12 s on 16 vCPUs (AMD EPYC).", "Our DFT code, r²SCAN single point with band energies, 3 runs (12 atoms): from 30 s (30 k-points, bands at 20 k-points) to 34 s (48 k-points, bands at 4 k-points) on 4 vCPUs (Intel Xeon), summing to 98 s.", "Our DFT code, HSE06 single point with band energies (12 atoms, 30 k-points, bands at 3 k-points): 2.8 min on 32 vCPUs (Intel Xeon).", "Our DFT code, r²SCAN DFPT Γ-point phonons, permittivity and Born charges with their ground state (12 atoms, 72 k-points, 192-point k-mesh for the field's response in a reduced basis): 14 min on 16 vCPUs (AMD EPYC).", "pydefect, finite-size charge corrections, 13 runs: 2 to 4 s each on 4 vCPUs, summing to 31 s.", "Its runs, timed or not, include those on the perfect crystal, and the semilocal search for the defect's structures."]}}